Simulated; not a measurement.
{"formula": "CuSiO3·H2O", "space_group": "R-3", "property": "the elastic constants, and the bulk, shear and Young's moduli", "method": {"name": "small strains, starting from the crystal as relaxed in revPBE+D3", "program": "our DFT code", "run_in": "revPBE+D3", "as_run": ["Our DFT code strained the relaxed crystal, in revPBE+D3."], "in_general": "The cell is strained slightly along each independent direction, its atoms are relaxed, and the elastic constants are read from the stresses, in the ground state's own method and magnetic order. The moduli are Hill's means for a dense polycrystal at 0 K. They say how a perfect crystal gives at first, and nothing of when it yields or breaks. Our DFT code, VASP or ABINIT gives the forces and stresses, and our own scripts fit the constants to them. Outside our DFT code they also relax the atoms, and they correct VASP's stress for its cutoff."}, "notes": ["Our DFT code strained the relaxed crystal, in revPBE+D3."], "structure": {"cell": {"a": 14.653, "c": 7.802}, "sites": [["Cu", "18f", 0.0027, 0.4051, 0.4339], ["H", "18f", 0.0247, 0.1497, 0.9584], ["H", "18f", 0.0626, 0.8892, 0.1924], ["Si", "18f", 0.0422, 0.8252, 0.5418], ["O", "18f", 0.0216, 0.7201, 0.4357], ["O", "18f", 0.0484, 0.8673, 0.0719], ["O", "18f", 0.0671, 0.5581, 0.3838], ["O", "18f", 0.0712, 0.1799, 0.4146]], "relaxed_in": "revPBE+D3", "starting_structure": "a measured one from the Crystallography Open Database"}, "values": {"bulk_modulus_in_GPa": 87, "shear_modulus_in_GPa": 38, "Young's_modulus_in_GPa": 100}, "notes_on_the_results": {"notes": ["Elastic constants in GPa (atoms relaxed under strains of about 1%, x along a and y in the plane of a and b): C₁₁ = 142, C₁₂ = 65.2, C₁₃ = 53.6, C₃₃ = 153, C₄₄ = 37.7, C₁₄ = 11.0, C₁₅ = 5.0.", "A polycrystal, by Hill's mean: bulk modulus 86.8 GPa, shear modulus 38.4 GPa, Young's modulus 100 GPa, Poisson's ratio 0.31."]}, "run_times": {"this_calculation": ["Our DFT code, revPBE+D3 relaxation in a fixed cell for the elastic constants, 5 runs (96 atoms, 54 k-points, spin-polarised): from 57 s (1 step) to 7.1 min (6 steps) on 16 vCPUs, summing to 23 min.", "Our DFT code, revPBE+D3 single point for the elastic constants (96 atoms, 54 k-points, spin-polarised): 22 s on 16 vCPUs (AMD EPYC).", "Together these used 6.4 vCPU-hours."]}}